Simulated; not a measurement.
{"formula": "Hf2Al3Ge2", "space_group": "C2/m", "property": "Bader charges", "method": {"name": "r²SCAN, with Bader's analysis of the density", "program": "our DFT code", "known_error": "In our tests on over 100 crystals, our DFT code's and VASP's mean charges of an element differed by 0.01 e in the median, and by about 0.3 e at most, in perchlorates, where our DFT code's match a calculation with all the electrons."}, "notes": ["Sites are numbered by element in the order of the structure's list, and are given only where an element's atoms differ by 0.05 e or more.", "A Bader charge is not an oxidation state: in a salt it's usually smaller, and in an alloy it also counts how the atoms share the space.", "Our own script averages the atoms' charges, and gives any maximum of the density on a bond between two like atoms of a non-metal or metalloid to those atoms.", "Electrons between the atoms, as in an electride, count as an atom's unless the density has a maximum there.", "The values leave out spin–orbit coupling."], "values": {"mean_charges_e": {"Hf": 1.11, "Al": 0.26, "Ge": -1.51}, "charges_of_unlike_sites_e": {"Al1": -0.02, "Al2": 0.4}, "mean_basin_volumes_Å3": {"Hf": 15.7, "Al": 14.4, "Ge": 22.9}}, "structure": {"cell": {"a": 9.801, "b": 3.813, "c": 6.451, "beta": 92.06}, "sites": [["Hf", "4i", 0.4204, 0, 0.2897], ["Al", "2a", 0, 0, 0], ["Al", "4i", 0.2918, 0, 0.8636], ["Ge", "4i", 0.1347, 0, 0.3916]], "relaxed_in": "r²SCAN", "starting_structure": "a calculated one from the Alexandria database"}, "ground_state": {"method": "r²SCAN", "program": "our DFT code", "energy_above_hull_meV_per_atom": 99, "magnetic_order": "none"}, "run_times": {"this_property": ["Our DFT code, r²SCAN single point with Bader charges (7 atoms, 750 k-points): 15 s on 16 vCPUs (Intel Xeon)."]}}